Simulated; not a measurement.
{"series": "Capture at the (0/-1) level of Li_i in zinc-blende GaAs, alone and with a neighbouring defect", "what_changes": "the neighbour", "about": "These values are gathered from the members' own records, and the series may have further members that aren't given here. A pair of members is compared in the methods that have both. The methods disagree on it if two put it in opposite orders, each by more than any stated margin, and it's otherwise too close to tell if one is within that margin. Signs are counted likewise. A percentage is null where the mean size is within the margin. Agreement between methods doesn't show that they're right.", "quantities": [{"quantity": "the level above the valence band, in eV", "methods_and_checks": ["DFT, in supercells of 120 to 224 sites, with the screened hybrid HSE06, r²SCAN with 1/ε∞ of exact exchange (DD-r²SCAN), the middle-range hybrid HISS and plain r²SCAN. Each has its own band edges and its own curves, along the line between the two charges' minima. A small v is a vacancy. HSE06's levels passed their lab check, missing 55 measured ones, mostly in Si, Ge and GaN, by 0.13 eV on average (10% of the gap), while HISS's and r²SCAN's failed it. HSE06's differences within a host missed by 0.14 eV, nearly their own mean size, its only three in oxides were about 0.4 eV too shallow, and no gate oxide or silicon nitride was checked."], "members": [{"member": "N_As–Li_i", "note": "0 is never the stable charge. Its own record has further notes.", "HSE06": 0.93, "HISS": 1.1, "r²SCAN": 0.71}, {"member": "Cu_Ga–Li_i", "note": "Its own record has further notes.", "HSE06": 0.18, "DD-r²SCAN": 0.25, "HISS": 0.2, "r²SCAN": 0.16}, {"member": "Ga_As–Li_i", "HSE06": 0.42, "DD-r²SCAN": 0.42, "HISS": 0.54}]}, {"quantity": "the mean of the two charges' relaxation energies, in eV", "methods_and_checks": ["DFT, in supercells of 120 to 224 sites, with the screened hybrid HSE06, r²SCAN with 1/ε∞ of exact exchange (DD-r²SCAN), the middle-range hybrid HISS and plain r²SCAN. Each has its own band edges and its own curves, along the line between the two charges' minima. A small v is a vacancy. These missed their lab check: 20 in HSE06, mostly in GaN, were too large by 0.17 eV on average (53% of their mean), as an offset and not a factor, though changes within a host were good to 28%."], "members": [{"member": "N_As–Li_i", "note": "0 is never the stable charge. Its own record has further notes. HSE06's, DD-r²SCAN's, HISS's and r²SCAN's rest on an extended curve."}, {"member": "Cu_Ga–Li_i", "note": "Its own record has further notes. HISS's rests on an extended curve."}, {"member": "Ga_As–Li_i"}]}, {"quantity": "the classical barrier to capturing an electron, in eV, where the level is in the gap and the curves give one under 2.5", "methods_and_checks": ["DFT, in supercells of 120 to 224 sites, with the screened hybrid HSE06, r²SCAN with 1/ε∞ of exact exchange (DD-r²SCAN), the middle-range hybrid HISS and plain r²SCAN. Each has its own band edges and its own curves, along the line between the two charges' minima. A small v is a vacancy. These missed their lab check: half of 16 in HSE06 were 0.12 to 2.3 eV where the measured activation energy is under 0.09, so a high one doesn't show that the real capture is slow."], "members": [{"member": "N_As–Li_i", "note": "0 is never the stable charge. Its own record has further notes."}, {"member": "Cu_Ga–Li_i", "note": "Its own record has further notes. HSE06's is over 2.5. r²SCAN's rests on an extended curve."}, {"member": "Ga_As–Li_i"}]}, {"quantity": "the classical barrier to capturing a hole, in eV, where the level is in the gap and the curves give one under 2.5", "methods_and_checks": ["DFT, in supercells of 120 to 224 sites, with the screened hybrid HSE06, r²SCAN with 1/ε∞ of exact exchange (DD-r²SCAN), the middle-range hybrid HISS and plain r²SCAN. Each has its own band edges and its own curves, along the line between the two charges' minima. A small v is a vacancy. These missed their lab check: half of 16 in HSE06 were 0.12 to 2.3 eV where the measured activation energy is under 0.09, so a high one doesn't show that the real capture is slow."], "members": [{"member": "N_As–Li_i", "note": "0 is never the stable charge. Its own record has further notes. HSE06's, DD-r²SCAN's, HISS's and r²SCAN's rest on an extended curve.", "DD-r²SCAN": 0.04, "HISS": 0.08, "r²SCAN": 0.0}, {"member": "Cu_Ga–Li_i", "note": "Its own record has further notes. HSE06's, DD-r²SCAN's, HISS's and r²SCAN's rest on an extended curve."}, {"member": "Ga_As–Li_i", "note": "HSE06's, DD-r²SCAN's, HISS's and r²SCAN's rest on an extended curve."}]}]}